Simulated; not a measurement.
{"formula": "Nd6IrO12", "space_group": "R-3", "property": "magnetic ground state among collinear orders", "method": {"name": "r²SCAN", "program": "our DFT code", "known_error": "On insulators without a U in our tests, it told rightly whether a magnet has a net moment or is an antiferromagnet in 124 of 135, missed measured ordered moments by 0.4 μB on average, and gave an order to 9 of 22 that really have none. Its competing phases and elements may have used any of our builds. Put on one zero, their energies agreed within 0.13 meV per atom in nine of ten, but about one magnetic run in fifty ended in another state."}, "notes": ["The moments are spins alone, and a site's is that within a sphere whose radius is about 0.4 of its atom's shortest bond. That holds only a third to three quarters of a 4d or 5d ion's spin.", "A label such as O2 counts that element's sites, in the structure's order.", "The values with spin–orbit coupling rest on a further run, with no atom moved and the spins started along c. All the others leave it out. That run, and the one without it on the same k-points, are VASP's in r²SCAN, since our DFT code can't add it with our PAW files that hold 4f electrons in the core. VASP's hold them there too.", "Nd is calculated as trivalent, with its 4f electrons held in the core, so their moment and levels are left out. Its PAW file is pslibrary's, regenerated with an added f projector that was set by agreement with VASP.", "With spin–orbit coupling a gap in r²SCAN is usually too narrow, so it needn't be nearer the real one than the gap without.", "The ground state's values with spin–orbit coupling are our DFT code's without it, plus the changes that VASP finds in r²SCAN, since our DFT code can't add it with our PAW files that hold 4f electrons in the core.", "The magnetic orders were compared without spin–orbit coupling, which is strong on Ir, and can change which is lowest."], "caution": "Some of these results are doubtful; see the notes after them.", "structure": {"cell": {"a": 10.141, "c": 9.726}, "sites": [["Nd", "18f", 0.0468, 0.257, 0.6455], ["Ir", "3a", 0, 0, 0], ["O", "18f", 0.0373, 0.2264, 0.4038], ["O", "18f", 0.0425, 0.1804, 0.8926]], "relaxed_in": "r²SCAN", "starting_structure": "a calculated one from the Alexandria database"}, "values": {"magnetic_order_without_4f_moments": "antiferromagnetic", "kind_of_order_is_decided_in_this_method": true, "net_moment_without_4f_moments_μB_per_formula_unit": 0.0, "site_moments_without_4f_moments_μB": {"Ir": [1.23, -1.23], "O2": [0.17, -0.17]}, "with_spin_orbit": {"sizes_of_spin_moments_without_4f_moments_μB": {"Ir": 1.16, "O": {"from": 0.0, "to": 0.16}}}, "without_it_on_the_same_k_points": {"sizes_of_spin_moments_without_4f_moments_μB": {"Ir": 1.24, "O": {"from": 0.0, "to": 0.17}}}, "list_of_orders": [{"order": "the ground state's order (spins opposed in 1/3 of the Ir–Ir pairs at 6.69 Å)", "energy_meV_per_magnetic_atom": -1.4}, {"order": "spins opposed in 2/3 of the Ir–Ir pairs at 6.69 Å", "energy_meV_per_magnetic_atom": -1.2}, {"order": "spins opposed in all of the Ir–Ir pairs at 6.69 Å", "energy_meV_per_magnetic_atom": -1.0}, {"order": "parallel spins", "energy_meV_per_magnetic_atom": 0}]}, "ground_state": {"method": "r²SCAN", "program": "our DFT code", "energy_above_hull_meV_per_atom": 0}, "notes_on_the_results": {"notes": ["By their coarse meshes of k-points, the list's energies can be several meV off.", "Spins are opposed in 1/3 of the Ir–Ir pairs at 6.69 Å and in 2/3 at 8.74 Å. The spins form alternating (101) layers, 6.5 Å apart. With its spins parallel, the net moment is 3.00 μB per formula unit, which counts the spin outside the spheres too.", "This is the lowest state found from five collinear starts. The list's distances and energies, per Ir, are from rougher runs with fewer k-points, on the structure relaxed from parallel spins. With the full k-points, and relaxed only where that promised a gain, this state lies 1.4 meV per Ir below parallel spins. Relaxing this order promised next to no gain, so its structure is the one to which the parallel start relaxed. The list leaves out the state without moments, which lies at +905.", "The ground state's band edges weren't searched for again with spin–orbit coupling, so its gap with that may be too wide.", "Without a U, the gap in r²SCAN of a compound with moments on an open d shell can be several times too narrow."]}}